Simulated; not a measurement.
{"formula": "LaPt4Sn12", "space_group": "Im-3", "property": "electric field gradients and quadrupole couplings", "method": {"name": "r²SCAN", "program": "dft", "known_error": "These runs use's own PAW data, which differ from the ground state's."}, "notes": ["The gradients are for atoms at rest. Vzz is the tensor's principal value of largest size.", "Spin–orbit coupling is left out, which can move the gradients at and beside Pt and Sn. In our tests it moved some heavy elements' by next to nothing, and Bi's in Bi₂Se₃ by over half.", "We haven't compared a gradient at Pt with measurement, so the known error doesn't cover it.", "The remaining notes are on the crystal's structure and ground state.", "r²SCAN puts grey tin, the reference for Sn, about 0.1 eV per atom too far below white tin, the metal (against the real difference in Mehl et al., arXiv:2010.07168). So a metal's formation energy can be about 0.1 eV too high for each Sn atom, as our fit to measured intermetallics also finds, with a wide scatter. That changes its energy above the hull only where elemental Sn is a competing phase."], "caution": "Some of these results are doubtful; see the notes after them.", "values": {"sites": {"La": {"Vzz_1e21_V_per_m2": 0.0}, "Pt": {"Vzz_1e21_V_per_m2": 6.7, "asymmetry": 0.0, "Vzz_axis": "along ⟨111⟩"}, "Sn": {"Vzz_1e21_V_per_m2": 10.4, "asymmetry": 0.78}}}, "structure": {"cell": {"a": 9.454}, "sites": [["La", "2a", 0, 0, 0], ["Pt", "8c", 0.25, 0.25, 0.25], ["Sn", "24g", 0, 0.1583, 0.3449]], "relaxed_in": "r²SCAN", "starting_structure": "a calculated one from the Alexandria database"}, "ground_state": {"method": "r²SCAN", "program": "dft", "energy_above_hull_meV_per_atom": 8, "magnetic_order": "none"}, "notes_on_the_results": {"notes": ["At Pt, a coarser mesh of k-points changes the gradient by 8%.", "Among the atoms of Pt, Vzz lies along 4 different directions.", "By Löwdin's projections in the DFT code, Pt's d orbitals hold 9.05 electrons, and dxy + dx²−y² − (dxz + dyz)/2 − dz² is −0.05, with z along the axis of Vzz. These counts move charge from anions to cations, so they compare only between sites with like neighbours, and to about 0.03 electron. A positive imbalance makes Vzz more positive, but uneven p orbitals, which aren't counted, often outweigh it.", "The gradient at Pt is what is left of large parts that cancel.", "At Sn, a coarser mesh of k-points may change the gradient by up to a quarter, or by 0.04 × 10²¹ V/m² where it is small."]}, "run_times": {"this_property": ["r²SCAN single point with electric field gradients (17 atoms, 8×8×8 k-mesh): 93 s on 4 vCPUs (Intel Xeon).", "r²SCAN single point with electric field gradients on a coarser k-mesh as a check (17 atoms, 6×6×6 k-mesh): 48 s on 4 vCPUs (Intel Xeon).", "r²SCAN single point (17 atoms, 6×6×6 k-mesh): 37 s on 4 vCPUs (Intel Xeon).", "Together these used 12 vCPU-minutes."]}}